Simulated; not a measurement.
{"formula": "ZnTe", "space_group": "Cmcm", "property": "plasma frequency and Fermi velocity", "method": {"name": "r²SCAN+rVV10", "program": "The DFT code and BoltzTraP2 26.3.1", "known_error": "In our tests on 28 metals, its plasma frequencies missed the measured ones by 13% in the median and were mostly too high, most of all in the magnets Fe and FeSn, at 1.7 and 2.6 times the measured."}, "notes": ["BoltzTraP2 interpolated the bands from 343 irreducible k-points. The sums over the Fermi surface are at 300 K, without spin–orbit coupling. The plasma frequency is Drude's, unscreened. All electrons are taken to have one mean free path λ, which isn't calculated. Correlations that make electrons heavier are left out."], "caution": "The crystal's structure or ground state is in some doubt; see the notes after the results.", "structure": {"cell": {"a": 5.451, "b": 6.572, "c": 5.425}, "sites": [["Zn", "4c", 0, 0.1385, 0.25], ["Te", "4c", 0, 0.7305, 0.25]], "relaxed_in": "r²SCAN+rVV10", "starting_structure": "a calculated one from the Materials Project"}, "values": {"plasma_frequency_eV": 3.86, "rms_fermi_velocity_1e5_m_per_s": 7.23, "resistivity_times_mean_free_path_1e-16_ohm_m2": 25.0, "lowest_plasma_frequency_eV": 2.65, "highest_plasma_frequency_eV": 4.37, "resistivity_times_mean_free_path_along_best_axis_1e-16_ohm_m2": 18.9, "resistivity_times_mean_free_path_along_worst_axis_1e-16_ohm_m2": 55.5}, "ground_state": {"method": "r²SCAN+rVV10", "program": "dft", "energy_above_hull_meV_per_atom": 271, "magnetic_order": "none"}, "notes_on_the_results": {"notes": ["The plasma frequency is 4.37 eV along a, 4.31 along c and 2.65 along b, with a root mean square of 3.86.", "The resistivity times λ is 18.9 × 10⁻¹⁶ Ω m² along a, 20.5 along c and 55.5 along b, with a harmonic mean of 25.0.", "The remaining notes are on the crystal's structure and ground state.", "Started from a learned potential's guess instead, DFT relaxes the crystal into another form, with space group P6_3/mmc and 29.08 Å³ per atom, which is 43 meV per atom lower.", "The crystal lies 271 meV per atom above another structure of this formula, a measured one (COD 1540181) in space group F-43m."]}, "run_times": {"this_property": ["r²SCAN+rVV10 single point with band energies, 2 runs (4 atoms, 432 k-points): 9 s (bands at 150 k-points) and 12 s (bands at 320 k-points) on 4 vCPUs (AMD EPYC).", "r²SCAN+rVV10 single point with band energies (4 atoms, 432 k-points, bands at 343 k-points): 8 s on 16 vCPUs (AMD EPYC).", "BoltzTraP2, band interpolation and Boltzmann transport, 2 runs (4 atoms, 4 bands): 8 s (150 irreducible k-points) and 8 s (343 irreducible k-points) on 4 vCPUs (Intel Xeon).", "Together these used 4.6 vCPU-minutes."]}}